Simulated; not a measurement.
{"formula": "K3AuSe2", "space_group": "R-3c", "property": "Seebeck coefficient against doping and temperature", "of": {"carriers": "electrons"}, "method": {"name": "Boltzmann equation at a constant relaxation time, on r²SCAN's bands with spin–orbit coupling and without rVV10", "program": "The DFT code and BoltzTraP2 26.3.1", "known_error": "In our only tests with gaps over 1 eV in r²SCAN, on three oxides and TiCoSb, whose gaps reach 2.2 eV, it fell short of all 14 measured coefficients, typically by a third."}, "notes": ["BoltzTraP2 interpolated the bands from 118 k-points that symmetry leaves distinct, and misses further points near the edges by about 2 meV.", "Each mass is that of one parabolic band with as many electrons and the same conductivity or Seebeck coefficient.", "The values without an axis are for grains of all orientations side by side.", "While one sign of carrier conducts, the coefficient depends on how the relaxation time changes with energy, and not on its length. The second set of values has scattering in proportion to the density of states, which in doped crystals missed measurements by more, nearly always falling short, and sometimes had the wrong sign.", "The highest power factor is sought among the dopings of 10¹⁷ to 10²¹ per cm³ that give the coefficient the carriers' own sign, and leave the Fermi level within 0.5 eV of the gap.", "Doping only moves the Fermi level in the static crystal's bands, which is crude at 10²¹ per cm³. Phonon drag and polarons are left out, and whether the crystal can be so doped or so heated isn't calculated.", "The remaining notes are on the crystal's structure and ground state.", "The gap in r²SCAN+rVV10 is typically 20 to 30% too narrow, by our tests.", "With spin–orbit coupling a gap in r²SCAN+rVV10 is usually too narrow, so it needn't be nearer the real one than the gap without."], "caution": "Some of these results are doubtful; see the notes after them.", "values": {"net_doping_per_cm3": [1e+18, 1e+19, 1e+20, 1e+21], "seebeck_coefficient_microvolt_per_K": {"300 K": [-420, -228, -76, null], "600 K": [-509, -313, -135, null], "900 K": [-562, -365, -178, -49]}, "seebeck_coefficient_with_scattering_by_density_of_states_microvolt_per_K": {"300 K": [-370, -183, -48, null], "600 K": [-459, -264, -94, null], "900 K": [-509, -312, -128, 13]}, "seebeck_coefficient_by_axis_microvolt_per_K": {"a": {"300 K": [-422, -230, -77, null], "600 K": [-512, -315, -137, null], "900 K": [-564, -367, -180, -53]}, "c": {"300 K": [-419, -227, -75, null], "600 K": [-508, -312, -135, null], "900 K": [-561, -364, -178, -47]}}, "conductivity_over_relaxation_time_1e18_per_ohm_m_s": {"300 K": [0.064, 0.63, 6.0, null], "600 K": [0.061, 0.6, 5.8, null], "900 K": [0.057, 0.57, 5.4, 35]}, "conductivity_over_relaxation_time_by_axis_1e18_per_ohm_m_s": {"a": {"300 K": [0.029, 0.29, 2.8, null], "600 K": [0.029, 0.28, 2.8, null], "900 K": [0.027, 0.27, 2.6, 17]}, "c": {"300 K": [0.13, 1.3, 12, null], "600 K": [0.12, 1.2, 12, null], "900 K": [0.12, 1.2, 11, 71]}}, "fermi_level_above_the_conduction_band_bottom_eV": {"300 K": [-0.06, 0.01, 0.13, null], "600 K": [-0.18, -0.05, 0.11, null], "900 K": [-0.32, -0.13, 0.08, 0.48]}, "conductivity_mass_in_electron_masses": {"300 K": [0.44, 0.45, 0.47, null], "600 K": [0.46, 0.47, 0.49, null], "900 K": [0.49, 0.5, 0.52, 0.81]}, "seebeck_mass_in_electron_masses": {"300 K": [0.56, 0.56, 0.57, null], "600 K": [0.57, 0.57, 0.57, null], "900 K": [0.57, 0.57, 0.57, 0.55]}, "highest_power_factor_over_relaxation_time_1e10_W_per_m_K2_s": {"300 K": 4.0, "600 K": 11, "900 K": 18}, "doping_at_that_power_factor_per_cm3": {"300 K": 3e+19, "600 K": 9e+19, "900 K": 2e+20}, "seebeck_coefficient_at_that_power_factor_microvolt_per_K": {"300 K": -137, "600 K": -140, "900 K": -148}, "gap_of_these_bands_eV": 2.47}, "structure": {"cell": {"a": 8.836, "c": 18.083}, "sites": [["K", "18e", 0.2908, 0, 0.25], ["Au", "6b", 0, 0, 0], ["Se", "12c", 0, 0, 0.1344]], "relaxed_in": "r²SCAN+rVV10", "starting_structure": "a measured one from the Crystallography Open Database"}, "ground_state": {"method": "r²SCAN+rVV10", "program": "dft", "energy_above_hull_meV_per_atom": 0, "magnetic_order": "none"}, "notes_on_the_results": {"notes": ["The bands have a gap of 2.47 eV, against a gap of 2.59 eV without spin–orbit coupling.", "Within 0.3 eV of their bottom, the conduction bands have minima at Γ (one valley).", "A null Seebeck coefficient at one doping is where the Fermi level would lie over 0.5 eV beyond the gap, which wasn't calculated."]}, "run_times": {"this_property": ["r²SCAN single point, 2 runs (12 atoms): 9 s (3×3×3 k-mesh) and 13 s (98 k-points) on 4 vCPUs (AMD EPYC).", "r²SCAN single point with band energies, 2 runs (12 atoms, 3×3×3 k-mesh): 13 s (bands at 19 k-points) and 18 s (bands at 43 k-points) on 4 vCPUs (AMD EPYC).", "r²SCAN+SOC single point with band energies, 3 runs (12 atoms, 3×3×3 k-mesh): from 26 s (bands at 16 k-points) to 59 s (bands at 99 k-points) on 16 vCPUs (Intel Xeon), summing to 2.0 min.", "BoltzTraP2, band interpolation and Boltzmann transport (12 atoms, 11 bands, 118 irreducible k-points): 4 s on 4 vCPUs (AMD EPYC).", "BoltzTraP2, band interpolation and search for valleys (12 atoms, 11 bands, 118 irreducible k-points): 2 s on 4 vCPUs (AMD EPYC).", "Together these used 35 vCPU-minutes."]}}